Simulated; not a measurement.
{"formula": "PN2H", "space_group": "P2/c", "property": "lattice thermal conductivity", "of": {"temperature_K": 300}, "method": {"name": "the phonons' Boltzmann equation with three-phonon, four-phonon and isotope scattering, and wave-like tunnelling between branches, on forces from r²SCAN", "program": "The DFT code, phono3py 4.13 and FourPhonon 1.3, with our own scripts for the force constants", "known_error": "In our tests near 300 K, some in PBEsol, crystals that were too anharmonic for this method or had imaginary modes came out at 0.3 to 4 times the measured value."}, "notes": ["The crystal is taken as perfectly ordered, and any mixing of its elements on one kind of site, as in a solid solution, would usually lower the conductivity, and greatly if their masses differ widely.", "An element's sites are numbered in the order in which the structure lists them.", "Wavevectors q are in the reciprocal axes of the conventional cell.", "The remaining notes are on the crystal's structure and ground state.", "A real form can lie above another if it is made at high pressure or temperature. DFT can also misrank two forms, as r²SCAN puts rutile above anatase, and hcp Co above bcc.", "The gap in r²SCAN is typically 20 to 30% too narrow, by our tests."], "caution": "Some of these results are doubtful; see the notes after them.", "values": {"conductivity_W_per_m_K": null}, "structure": {"cell": {"a": 7.924, "b": 4.845, "c": 8.207, "beta": 108.64}, "sites": [["P", "4g", 0.182, 0.1884, 0.3824], ["P", "4g", 0.3177, 0.2934, 0.7679], ["N", "2e", 0, 0.2797, 0.25], ["N", "2f", 0.5, 0.8022, 0.25], ["N", "4g", 0.1654, 0.2832, 0.5726], ["N", "4g", 0.245, 0.1246, 0.8976], ["N", "4g", 0.3382, 0.3805, 0.3401], ["H", "4g", 0.0374, 0.3053, 0.5716], ["H", "4g", 0.46, 0.2909, 0.3677]], "relaxed_in": "r²SCAN", "starting_structure": "a calculated one from the Materials Project"}, "ground_state": {"method": "r²SCAN", "program": "dft", "energy_above_hull_meV_per_atom": 9, "magnetic_order": "none"}, "notes_on_the_results": {"notes": ["The conductivity isn't settled, since the calculation gives its phonons a mean width of 82.6% of their frequencies, counting none as over 100%, which is too wide for the method, whose limit is 8%. That width may be the method's error, since the crystal has stiff bonds, with phonons up to 3496 cm⁻¹, and where such bonds swing, as in a molecular ion, this method can overstate four-phonon scattering. Without four-phonon scattering, whose calculated rates are unsure once they are so high, the mean width would be 3.0%. The fitted force constants give no imaginary phonon.", "The mesh of phonons is too coarse for it. The solution itself came to 0.74 W/(m K), as a mean over directions. That and the figures below may be far off, and count as no values. In our tests, crystals that were too anharmonic mostly came out at 0.4 to 0.9 times their measured conductivities, but CuI at 4 times. The force constants were fitted to the forces in 70 randomly displaced supercells, with Born charges found by perturbation theory with r²SCAN.", "By direction, the solution came to 1.03 W/(m K) along a, 0.57 along b and 0.65 along c, and its principal values are 0.57, 0.61 and 1.03. The lowest lies along b.", "The heat capacity is 2.12 MJ/(m³ K). In displacements as large as classical thermal motion's, the cubic forces are 12% of the harmonic ones. The strongest bonds set that figure, which says little of a loosely held atom. Over all the modes, most of which carry little heat, the phonons' widths are on average 82.6% of their frequencies, and would be 3.0% without four-phonon scattering. Four-phonon collisions make 83% of the scattering of those that carry the heat.", "Half of the heat is carried by phonons below 84 cm⁻¹, and nine tenths below 950, in a spectrum that reaches 3496 and whose widest gap runs from 1434 to 3445. Half is carried by free paths of over 1.2 nm, in modes that hold 0.42% of the heat capacity. Half is carried by phonons that are faster than 4.5 km/s, and half by those that live longer than 0.34 ps. These medians follow whichever modes still carry the heat, so more scattering can raise them.", "By frequency, in steps of 200 cm⁻¹ from zero, the shares of the heat are 67, 5, 2, 5, 15, 1 and 6%, with 1% above 1400. By branch, counted from the lowest at each wavevector, the first 6 carry 28, 20, 12, 5, 0 and 1%, and the other 90 together 34%.", "These are the 8 modes with the largest shares of the heat on this mesh of 175 wavevectors, each with its number of equivalent wavevectors, its frequency, speed and lifetime, and their joint share: branch 1 at q = (0, 0, 1/5), ×2, 38 cm⁻¹, 4.7 km/s, 2.3 ps, 11.0%; branch 1 at q = (1/5, 0, −1/5), ×2, 52 cm⁻¹, 5.0 km/s, 1.4 ps, 8.6%; branch 2 at q = (0, 0, 1/5), ×2, 41 cm⁻¹, 4.4 km/s, 1.2 ps, 5.1%; branch 3 at q = (0, 0, 1/5), ×2, 67 cm⁻¹, 6.8 km/s, 0.47 ps, 4.9%; branch 2 at q = (0, 1/7, 0), ×2, 60 cm⁻¹, 6.0 km/s, 0.41 ps, 4.2%; branch 3 at q = (0, 1/7, 0), ×2, 82 cm⁻¹, 7.7 km/s, 0.19 ps, 3.1%; branch 2 at q = (0, 1/7, 1/5), ×4, 71 cm⁻¹, 5.6 km/s, 0.23 ps, 3.0%; branch 2 at q = (2/5, 0, −1/5), ×2, 91 cm⁻¹, 4.8 km/s, 0.55 ps, 2.2%. The modes nearest Γ also stand for the longer waves that the mesh misses, so their shares, and those of the lowest frequencies, depend on the mesh. The four-phonon rates are sampled at random, so the lifetime and share of a mode that is scattered mostly that way can be far off.", "It would be the same with one isotope of each element, and the same by relaxation times. Tunnelling between modes gives 84% of it, or 0.62 W/(m K), which is left out of the shares of the heat above. Our own correction for the longest sound waves, which phono3py's mesh samples poorly, gives 3% of the conductivity. In grains of 100 nm, whose walls scatter every phonon, it is 0.74 W/(m K), or 100% as much. That includes 0.62 W/(m K) of tunnelling, which was calculated again with the walls' scattering added to the modes' widths. Of the heat in those grains, tunnelling aside, half is carried below 85 cm⁻¹ and nine tenths below 953, and the lowest three branches carry 59%. With tunnelling, the conductivity within such a grain is 1.03 W/(m K) along a, 0.57 along b and 0.64 along c. Tunnelling isn't calculated again for the mean value with one isotope of each element, but is held at 0.62 W/(m K). No value is given without four-phonon scattering, since it came out over three times as high or unphysical, as can happen where a mode has almost no three-phonon decay on the mesh.", "By the fitted force constants, the lowest optical mode at Γ is 91 cm⁻¹, with 58% of its kinetic energy on N (25% on N4 and 11% on N2) and 40% on P (24% on P1 and 16% on P2); and the lowest mode of the waves that double the cell, at q = (1/2, 0, 0), is 68 cm⁻¹, with 47% of its kinetic energy on H (46% on H2), 28% on P (17% on P2 and 11% on P1) and 25% on N. A mode can be low because its atoms are heavy, so these shares needn't show which atom is held most loosely.", "At 300 K its phonons are strongly damped. Heat then also shifts their frequencies, which is left out, and can change the value by a third or more. The widths and the four-phonon share may be too high, and the conductivity too low, since the crystal has stiff bonds, with phonons up to 3496 cm⁻¹, and where such bonds swing, as in a molecular ion, this method can overstate four-phonon scattering. Hydrogen's zero-point motion is large, and its effect on the force constants is left out. In our test, r²SCAN gave LiH 1.5 times its measured conductivity, and NaH 3 times a pressed pellet's.", "A separate calculation of its harmonic spectrum, by frozen waves, found no imaginary mode at its own wavevectors.", "The remaining notes are on the crystal's structure and ground state.", "The crystal lies 9 meV per atom above another structure of this formula, one from the Materials Project in space group P2_12_12_1."]}, "run_times": {"this_property": ["Drawing of randomly displaced supercells: 5 s on 4 vCPUs (AMD EPYC).", "r²SCAN single point, 74 runs: from 5 s (96 atoms, 4 k-points) to 23 s (160 atoms, 2×2×2 k-mesh) on 16 vCPUs (AMD EPYC), summing to 13 min.", "r²SCAN DFPT permittivity and Born charges with their ground state (32 atoms, 32 k-points, further k-points of its own for the field's response): 13 s on 16 vCPUs (AMD EPYC).", "phono3py and FourPhonon, phonon Boltzmann transport with three-phonon scattering and randomly sampled four-phonon processes, after a fit of force constants to given forces (32 atoms, 175 three-phonon q-points): 11 min on 16 vCPUs (AMD EPYC).", "Together these used 6.7 vCPU-hours."]}}